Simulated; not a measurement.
{"formula": "YAu4Zn3", "space_group": "R-3m", "property": "orbital make-up of the electronic states", "method": {"name": "r²SCAN, with Löwdin's projections of the states", "program": "our DFT code", "known_error": "In our tests on 61 crystals, our DFT code and VASP agreed within 0.05 eV on a centre and 1 point on a share nine times in ten, but another choice of orbitals often changes a share by 10 to 60% of itself, and typically moves a centre by 0.1 eV, or by 0.3 for an early metal's d and 0.7 for a metal's p."}, "notes": ["Our DFT code projects the states on free atoms' orbitals, made orthogonal by Löwdin's method, and our own script averages over energy, so counts and shares are approximate.", "A shell's centre is the mean energy of the middle 80% of its filled states, over all its element's atoms, and its marks are the means around their 10% and 90% points. Its count includes its share of the bonds, so a formally empty shell has one too.", "In our tests against measurement (in arXiv:1505.05245 and arXiv:2007.11150), r²SCAN put the d states of Zn and Cd 1.6 to 3.2 eV too high.", "Energies are from the Fermi level, and states are counted down to −12 eV, or −17 for Y 4d and Zn 3d. A shell may have gaps between its marks, so its centre is a mean and needn't be a level. Weight in a distant band can pull a mark far out, and the centre too.", "Densities of states are of both spins, and are converged to about 5%, except beside narrow peaks and in dips. Those at the Fermi level are averaged over about 0.1 eV, so beside a steep edge they take in its tail.", "The d shell of Y is wide enough to take in part of the neighbours' states, so its weight in the filled states and at the Fermi level can be too high.", "These states are calculated without spin–orbit coupling, which would split Au 5d."], "caution": "Some of these results are doubtful; see the notes after them.", "values": {"filled_shells": {"Y 4d": {"electrons_per_atom": 2.2, "centre_eV": -2.55, "lower_mark_eV": -6.2, "upper_mark_eV": -0.3}, "Au 5d": {"electrons_per_atom": 9.7, "centre_eV": -4.96, "lower_mark_eV": -6.7, "upper_mark_eV": -3.7}, "Zn 3d": {"electrons_per_atom": 10.0, "centre_eV": -7.7, "lower_mark_eV": -8.1, "upper_mark_eV": -6.6}}, "states_at_the_fermi_level_per_eV_per_atom": 0.37, "mean_states_per_eV_per_atom_in_ranges_from_the_fermi_level": {"−1.5 to 0 eV": 0.33, "−0.3 to 0 eV": 0.39, "0 to 0.3 eV": 0.32, "0 to 1.5 eV": 0.34}, "shares_at_the_fermi_level_percent": {"Y 4d": 30, "Au 5d": 11, "Zn 3d": 1, "the rest": 59}, "states_at_the_fermi_level_per_eV_per_atom_of_its_element": {"Y 4d": 0.87, "Au 5d": 0.078, "Zn 3d": 0.006}}, "structure": {"cell": {"a": 4.4, "c": 25.758}, "sites": [["Y", "3a", 0, 0, 0], ["Au", "6c", 0, 0, 0.1313], ["Au", "6c", 0, 0, 0.3965], ["Zn", "3b", 0, 0, 0.5], ["Zn", "6c", 0, 0, 0.2436]], "relaxed_in": "r²SCAN", "starting_structure": "a calculated one from the Alexandria database"}, "ground_state": {"method": "r²SCAN", "program": "our DFT code", "energy_above_hull_meV_per_atom": 45, "magnetic_order": "none"}, "notes_on_the_results": {"notes": ["Within 1.5 eV of the Fermi level the density of states, per eV and atom and averaged over about 0.1 eV, is highest (0.40) at −0.10 eV. Within 1.5 eV of the Fermi level it is lowest (0.29) at −1.40 eV.", "The rest of the states lies in shells that aren't named, such as most elements' outer s, or in no orbital, as between the atoms. At the Fermi level it is so large that the named shells are a poor description. Most metals' empty p shells aren't projected on, so their neighbours' counts and shares take in part of that weight."]}, "run_times": {"this_property": ["Our DFT code, r²SCAN single point with density of states (8 atoms, 10×10×10 k-mesh, 17×17×17 k-mesh for the density of states): 30 s on 16 vCPUs (AMD EPYC)."]}}